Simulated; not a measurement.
{"formula": "Ni6PtB3", "space_group": "P2_1/m", "property": "plasma frequency and Fermi velocity", "method": {"name": "r²SCAN", "program": "The DFT code and BoltzTraP2 26.3.1", "known_error": "In our tests on 28 metals, its plasma frequencies missed the measured ones by 13% in the median and were mostly too high, most of all in the magnets Fe and FeSn, at 1.7 and 2.6 times the measured."}, "notes": ["BoltzTraP2 interpolated the bands from 2055 irreducible k-points. The sums over the Fermi surface are at 300 K, without spin–orbit coupling. The plasma frequency is Drude's, unscreened. All electrons are taken to have one mean free path λ, which isn't calculated. Correlations that make electrons heavier are left out."], "structure": {"cell": {"a": 7.831, "b": 3.031, "c": 8.295, "beta": 93.46}, "sites": [["Ni", "2e", 0.0579, 0.25, 0.4074], ["Ni", "2e", 0.1207, 0.25, 0.9514], ["Ni", "2e", 0.3506, 0.25, 0.5424], ["Ni", "2e", 0.6241, 0.25, -0.0004], ["Ni", "2e", 0.7796, 0.25, 0.2652], ["Ni", "2e", 0.8325, 0.25, 0.7887], ["Pt", "2e", 0.4482, 0.25, 0.26], ["B", "2e", 0.007, 0.25, 0.1653], ["B", "2e", 0.3808, 0.25, 0.8339], ["B", "2e", 0.8016, 0.25, 0.5184]], "relaxed_in": "r²SCAN", "starting_structure": "a calculated one from the Alexandria database"}, "values": {"plasma_frequency_eV": 3.23, "rms_fermi_velocity_1e5_m_per_s": 2.83, "resistivity_times_mean_free_path_1e-16_ohm_m2": 14.4, "lowest_plasma_frequency_eV": 2.91, "highest_plasma_frequency_eV": 3.55, "resistivity_times_mean_free_path_along_best_axis_1e-16_ohm_m2": 11.9, "resistivity_times_mean_free_path_along_worst_axis_1e-16_ohm_m2": 17.3}, "ground_state": {"method": "r²SCAN", "program": "dft", "energy_above_hull_meV_per_atom": 77, "magnetic_order": "none"}, "notes_on_the_results": {"notes": ["The plasma frequency is 3.55 eV along b, 3.21 at 22° from [10−1] and 2.91 at 18° from [101], with a root mean square of 3.23. On their own k-mesh, these sums have 0.49 states per eV and atom at the Fermi level.", "The resistivity times λ is 11.9 × 10⁻¹⁶ Ω m² along b, 14.9 along a and 17.3 normal to the ab plane, with a harmonic mean of 14.4."]}, "run_times": {"this_property": ["r²SCAN single point with band energies, 11 runs (20 atoms, 240 k-points): from 18 s (bands at 514 k-points) to 79 s (bands at 368 k-points) on 16 vCPUs, summing to 8.2 min.", "BoltzTraP2, band interpolation and Boltzmann transport, 4 runs (20 atoms, 9 bands): from 3 s (112 irreducible k-points) to 20 s (2,055 irreducible k-points) on 4 vCPUs (AMD EPYC), summing to 32 s.", "Together these used 2.2 vCPU-hours."]}}